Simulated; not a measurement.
{"formula": "GdI3", "space_group": "C2/m", "property": "relaxed structure and formation energy", "method": {"name": "r²SCAN+rVV10", "program": "our DFT code", "known_error": "On layered crystals in our tests, it missed measured formation enthalpies by 0.08 eV per atom and volumes by 1.9% on average. Its competing phases and elements may have used any of our builds. Put on one zero, their energies agreed within 0.13 meV per atom in nine of ten, but about one magnetic run in fifty ended in another state."}, "notes": ["The values with spin–orbit coupling rest on a further run, with no atom moved and the spins started along c. All the others leave it out. In our tests on six compounds, our DFT code and VASP differed by 0.01 eV per atom on average in the coupling's effect on the formation energy.", "The hull is built from a list of measured and predicted phases of these elements, in the same method. Most of those were relaxed by a learned potential and then loosely by DFT, which in a few left the potential's cell as it was.", "A label such as I1 counts that element's sites, in the structure's order.", "The gap of a halide in r²SCAN+rVV10 is typically 25 to 35% too narrow, by our tests.", "With spin–orbit coupling a gap in r²SCAN+rVV10 is usually too narrow, so it needn't be nearer the real one than the gap without.", "r²SCAN+rVV10 can choose the wrong magnetic order, or give one to a crystal that really has none."], "caution": "Some of these results are doubtful; see the notes after them.", "structure": {"cell": {"a": 7.569, "b": 13.096, "c": 7.444, "beta": 109.8}, "sites": [["Gd", "4g", 0, 0.1665, 0], ["I", "4i", 0.2407, 0, 0.2548], ["I", "8j", 0.2463, 0.1704, 0.7495]], "relaxed_in": "r²SCAN+rVV10", "before_relaxation": {"source": "a calculated one from the Alexandria database", "space_group": "C2/m", "cell": {"a": 7.78, "b": 13.469, "c": 8.096, "beta": 108.46}, "sites": [["Gd", "4g", 0, 0.1665, 0], ["I", "4i", 0.2185, 0, 0.233], ["I", "8j", 0.2451, 0.1786, 0.7682]]}}, "values": {"formation_energy_eV_per_atom": -1.591, "energy_above_hull_meV_per_atom": 0, "cohesive_energy_eV_per_atom": 3.75, "band_gap_eV": 2.55, "gap_is_direct": false, "least_direct_gap_eV": 2.56, "density_g_per_cm3": 5.15, "volume_Å3_per_atom": 43.39, "magnetic_order": "antiferromagnetic", "kind_of_order_is_decided_in_this_method": true, "net_moment_μB_per_formula_unit": 0.0, "formation_energy_with_spin_orbit_eV_per_atom": -1.574, "band_gap_with_spin_orbit_eV": 2.08, "dimensions_of_bonding": 2, "is_polar": false, "nearest_neighbours_Å": {"Gd–I": 3.05}, "neighbours": {"Gd": "6 I at 3.05 Å [GdI₆ octahedron]", "I1": "2 Gd at 3.05 Å (91° apart)", "I2": "2 Gd at 3.05 Å (92° apart)"}, "lowest_mixture_of_other_formulas": [{"formula": "Gd2I5", "space_group": "P2_1/m", "share_of_atoms": 0.583, "formation_energy_eV_per_atom": -1.558, "structure_is_by_analogy": true}, {"formula": "GdI4", "space_group": "C2/m", "share_of_atoms": 0.417, "formation_energy_eV_per_atom": -1.204, "structure_is_from": "OQMD"}], "energy_above_that_mixture_meV_per_atom": -180}, "measured": ["Measured on GdI3 (R-3): density 5.2 g/cm³ (single crystal, Ce-doped).", "Measured on GdI3 (R-3): formation enthalpy -594 kJ/mol (298 K).", "Measured on GdI3 (hexagonal, R-3): formation enthalpy -594.1 kJ/mol (298 K).", "Measured on GdI3 (R-3): formation enthalpy -147.6 kcal/mol (298 K)."], "notes_on_the_results": {"notes": ["DFT reaches this structure both by itself and after a learned potential has taken the relaxation's first steps. No distortion of lower symmetry was looked for, except any that an order of spins or orbitals brings, so the crystal may be unstable against one.", "Through its 6 I, Gd shares edges with 3 Gd.", "The strongest bonds, judged by their lengths, form layers, and the shortest contact between those is I–I at 4.28 Å.", "The formation energy is relative to ferromagnetic hcp Gd and solid I₂.", "Another structure of this formula, one built by analogy with a form of YI₃, in space group R-3, lies 3 meV per atom below the crystal, which counts as a tie, and has nearly the same volume.", "The band gap is indirect, from the zone-boundary point k = (0, 1, 0) to the zone-boundary point k = (0, 1, 0.5). The least direct gap lies at the zone-boundary point k = (0, 1, 0). Here k is in the reciprocal axes of the conventional cell."]}, "run_times": {"relaxation_and_ground_state": ["The learned potential PET-OMat, first guess at the structure, which DFT may not use (8 atoms): 9 s on 4 vCPUs (Intel Xeon).", "Our DFT code, r²SCAN+rVV10 single point, 9 runs (8 atoms, spin-polarised): from 9 s (3×3×3 k-mesh, light settings) to 20 s (3×3×3 k-mesh) on 4 vCPUs, summing to 1.9 min.", "Our DFT code, r²SCAN+rVV10 single point, 16 runs (spin-polarised, light settings): from 7 s (16 atoms, 15 k-points) to 25 s (16 atoms, 40 k-points) on 16 vCPUs (Intel Xeon), summing to 3.7 min.", "Our DFT code, r²SCAN+rVV10 relaxation, 6 runs (8 atoms, spin-polarised): from 5 s (3×3×3 k-mesh, 2 steps) to 42 s (5×5×5 k-mesh, 4 steps) on 16 vCPUs, summing to 2.0 min.", "Our DFT code, r²SCAN+rVV10 single point with band energies, 2 runs (8 atoms, 5×5×5 k-mesh, spin-polarised): 28 s (bands at 33 k-points) and 54 s (bands at 77 k-points) on 16 vCPUs (Intel Xeon).", "Our DFT code, r²SCAN+rVV10 single point with band energies (8 atoms, 3×3×3 k-mesh, bands at 10 k-points, spin-polarised): 26 s on 4 vCPUs (Intel Xeon).", "Our DFT code, r²SCAN+rVV10+SOC single point with band energies, 2 runs (8 atoms, 3×3×3 k-mesh): 17 s (bands at 10 k-points) and 47 s (with a search for the band edges over many further k-points) on 16 vCPUs.", "Together these used 2.3 vCPU-hours."]}}